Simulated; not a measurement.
{"material": "Ru(0001) on SrO-ended SrTiO₃(001) (cubic perovskite structure)", "family": "metal films on oxides and halides", "design": {"metal": "Ru(0001)", "substrate": "SrTiO3(001):SrO"}, "interface": "Ru(0001) on SrO-ended SrTiO₃(001) (cubic perovskite structure)", "metal_structure": "hcp", "model": "A clean film on a clean face, at 0 K. It is strained to a common cell with at least six of its atoms to a layer, and never to a smaller one or a multiple of that, even where the two lattices match, so it usually meets the face at many different sites. The work of adhesion is the work to part them, or twice the metal's surface energy if that is less. The contact angle follows from it by the Young–Dupré equation.", "method": "r²SCAN+rVV10 with PAW at 450 eV, in the DFT code. The learned potential PET-MAD searched for the face's reconstruction and the film's placing, and DFT relaxed the lowest that it found, with the ceramic's lower half held and the film's outer layers rigid. There is no dipole correction. Each material's crystal and surface energy, and an insulator's band edges, were calculated once beforehand, and aren't among this design's timed runs.", "check_against_measurements": {"summary": "The work of adhesion was compared with published wetting, mostly read at second hand (Harding 1970, Ogino 1973, Li 1992, Gladkikh 2015, and others). Nearly all is of liquid drops, whose works were divided by 0.78, the median ratio of the liquids' measured tensions to the calculated surface energies. On 46 pairs, changes were 0.73 J/m² off, against 0.84 for predicting none, but changes of substrate alone were no better than predicting none, and Fe, Co and Ni on silica came out about 1 J/m² too low. So the least change is supported only for a change of metal. A single contact angle, fitted to all pairs, does better, at 0.60. Pairs that reacted in the laboratory were left out, though some are allowed here, such as Ti on MgO. The angle was not scored, and the height and the barrier are unchecked. Three pairs that were found later, on Y₂O₃ and BaTiO₃, were missed by 0.4 to 0.6 J/m², and leave those figures nearly as they are. Only 16 of the listed crystals were compared, so the rest are unchecked, as are films of Sb, Bi and compounds.", "properties": {"work of adhesion": {"bar": "missed, with an error in a change of 0.73 J/m² where at most 0.45 was allowed, and 73% of signs right where 80% were needed", "least_change_taken_as_resolved": "0.8 J/m²"}}, "failed": {"a work of adhesion's change between two substrates": "an error in a change of 0.68 J/m², against a bar of 0.45 and 0.60 for predicting no change"}}, "warnings": ["There is no Hubbard U, and no spin unless the metal is a magnet, so electrons that pass to the oxide's cations are poorly described."], "caution": "Some of these results are doubtful; see the notes after them.", "work_of_adhesion_J_per_m2": 0.89, "work_to_part_J_per_m2": 0.89, "work_to_part_before_sides_relax_J_per_m2": 1.42, "work_to_part_by_PET_MAD_J_per_m2": 0.57, "given_back_as_sides_relax_J_per_m2": {"film": 0.29, "ceramic": 0.24}, "contact_angle_degrees": 137, "metal_surface_energy_J_per_m2": 3.24, "ceramic_surface_energy_mean_of_both_faces_J_per_m2": 1.43, "first_layer_above_highest_ceramic_atom_angstrom": 2.47, "first_layer_to_nearest_ceramic_atom": {"Ru–Sr": {"least_angstrom": 3.14, "mean_angstrom": 3.45, "film_atoms": 12, "film_atoms_near_the_least": 5, "near_means_within_angstrom": 0.35}, "Ru–O": {"least_angstrom": 1.91, "mean_angstrom": 3.26, "film_atoms": 12, "film_atoms_near_the_least": 1, "near_means_within_angstrom": 0.35}, "Ru–Ti": {"least_angstrom": 4.41, "mean_angstrom": 5.07, "film_atoms": 12, "film_atoms_near_the_least": 1, "near_means_within_angstrom": 0.35}}, "in_the_top_angstrom_of_a_cell_of_the_bare_face": "1 O and 1 Sr", "area_angstrom2": 75.9, "film_principal_strains": [0.0223, -0.0163], "angle_as_laid_between_film_shortest_in_plane_bond_and_face_shortest_repeat_degrees": 14.0, "k_mesh": [5, 2, 1], "electron_barrier_with_HSE06_edges_eV": 1.31, "ceramic_HSE06_gap_on_its_mesh_eV": 3.36, "barrier_range_over_the_middle_atoms_eV": 1.03, "barrier_definition": "The bulk's HSE06 conduction edge, lined up on the electrostatic potential at the slab's middle atoms, less the slab's r²SCAN+rVV10 Fermi level. The range is the span of those atoms' line-ups. That span is between single sites of a thin, relaxed slab, and isn't the mean's error. In 173 test designs the innermost atoms alone moved the mean by at most about 0.25 eV.", "bulk_HSE06_and_r2SCAN_edges_seconds_on_16_CPUs": 19, "structure_relaxed_by_PET_MAD": {"cell_angstrom": [[3.897, 3.897, 0.0], [-11.691, 7.794, 0.0], [0.0, 0.0, 30.103]], "elements": ["Sr", "Sr", "Sr", "Sr", "Sr", "O", "O", "O", "O", "O", "Ti", "Ti", "Ti", "Ti", "Ti", "O", "O", "O", "O", "O", "O", "O", "O", "O", "O", "Sr", "Sr", "Sr", "Sr", "Sr", "O", "O", "O", "O", "O", "Ti", "Ti", "Ti", "Ti", "Ti", "O", "O", "O", "O", "O", "O", "O", "O", "O", "O", "Sr", "Sr", "Sr", "Sr", "Sr", "O", "O", "O", "O", "O", "Ti", "Ti", "Ti", "Ti", "Ti", "O", "O", "O", "O", "O", "O", "O", "O", "O", "O", "Ru", "Ru", "Ru", "Ru", "Ru", "Ru", "Ru", "Ru", "Ru", "Ru", "Ru", "Ru", "Ru", "Ru", "Ru", "Ru", "Ru", "Ru", "Ru", "Ru", "Ru", "Ru", "Ru", "Ru", "Ru", "Ru", "Ru", "Ru", "Ru", "Ru", "Ru", "Ru", "Ru", "Ru", "Ru", "Ru", "Ru", "Ru", "Ru", "Ru", "Ru", "Ru", "Ru", "Ru", "Ru", "Ru", "Ru", "Ru"], "positions_angstrom": [[-7.812, 7.789, 15.153], [-3.917, 3.929, 15.137], [-3.909, 7.778, 15.155], [-11.668, 7.778, 15.143], [-0.014, 3.892, 15.165], [-5.778, 5.836, 15.222], [-1.863, 2.041, 15.626], [-2.032, 5.849, 15.231], [-5.88, 9.8, 15.218], [1.975, 1.868, 15.232], [-5.858, 5.853, 13.368], [-1.95, 1.954, 13.244], [-1.972, 5.86, 13.388], [-5.851, 9.74, 13.367], [-9.736, 9.728, 13.39], [-7.788, 5.848, 13.322], [0.038, 5.848, 13.428], [-3.888, 5.837, 13.236], [-7.803, 9.75, 13.265], [-0.027, 1.956, 13.374], [-5.841, 7.799, 13.31], [-1.934, 3.868, 13.364], [-5.84, 3.888, 13.283], [-9.748, 7.802, 13.24], [1.946, 3.933, 13.429], [-7.79, 7.787, 11.314], [-3.944, 3.941, 11.315], [-3.908, 7.802, 11.315], [0.042, -0.044, 11.314], [-0.002, 3.897, 11.313], [-5.855, 5.845, 11.319], [-1.962, 1.932, 11.39], [-1.888, 5.809, 11.329], [-5.839, 9.735, 11.317], [1.908, 2.006, 11.328], [-5.846, 5.846, 9.406], [-1.949, 1.949, 9.406], [-1.949, 5.846, 9.406], [-5.846, 9.743, 9.406], [1.948, 1.949, 9.406], [-7.794, 5.846, 9.406], [0.0, 5.846, 9.406], [-3.897, 5.846, 9.406], [-7.794, 9.743, 9.406], [0.0, 1.949, 9.406], [-5.846, 7.794, 9.406], [-1.949, 3.897, 9.406], [-5.846, 3.897, 9.406], [-9.743, 7.794, 9.406], [1.948, 3.897, 9.406], [-7.781, 7.809, 7.338], [-3.884, 3.912, 7.338], [-3.884, 7.809, 7.338], [0.014, 0.015, 7.338], [0.014, 3.912, 7.338], [-5.857, 5.836, 7.431], [-1.96, 1.939, 7.431], [-1.96, 5.836, 7.431], [-5.857, 9.734, 7.431], [1.937, 1.939, 7.431], [-5.798, 5.894, 5.595], [-1.901, 1.997, 5.595], [-1.901, 5.894, 5.595], [-5.798, 9.791, 5.595], [1.996, 1.997, 5.595], [-7.84, 5.808, 5.501], [-0.046, 5.808, 5.501], [-3.943, 5.808, 5.501], [-7.84, 9.705, 5.501], [-0.046, 1.911, 5.501], [-5.888, 7.754, 5.5], [-1.991, 3.857, 5.5], [-1.991, 7.754, 5.5], [-9.785, 7.754, 5.5], [1.906, 3.857, 5.5], [-6.966, 13.248, 18.237], [-5.005, 15.186, 18.273], [-7.572, 15.81, 18.292], [-9.665, 13.697, 17.578], [-10.139, 16.447, 18.226], [-8.183, 18.41, 18.27], [-12.783, 17.108, 18.22], [-10.776, 19.032, 18.287], [-13.416, 19.72, 18.266], [-15.38, 17.746, 18.27], [-16.052, 20.388, 18.285], [-14.073, 22.303, 18.23], [-6.488, 14.711, 20.346], [-8.44, 12.801, 20.304], [-7.094, 17.327, 20.344], [-9.103, 15.33, 20.321], [-9.711, 17.946, 20.341], [-11.66, 16.024, 20.289], [-12.327, 18.606, 20.314], [-14.264, 16.662, 20.326], [-12.973, 21.215, 20.32], [-14.928, 19.269, 20.321], [-15.558, 21.876, 20.333], [-17.543, 19.899, 20.314], [-6.924, 13.212, 22.475], [-4.976, 15.16, 22.475], [-7.574, 15.81, 22.475], [-9.522, 13.861, 22.475], [-10.172, 16.459, 22.475], [-8.223, 18.408, 22.475], [-12.77, 17.109, 22.475], [-10.821, 19.057, 22.475], [-13.419, 19.707, 22.475], [-15.368, 17.758, 22.475], [-16.017, 20.356, 22.475], [-14.069, 22.305, 22.475], [-6.491, 14.727, 24.603], [-8.44, 12.778, 24.603], [-7.141, 17.325, 24.603], [-9.089, 15.376, 24.603], [-9.739, 17.975, 24.603], [-11.687, 16.026, 24.603], [-12.337, 18.624, 24.603], [-14.285, 16.676, 24.603], [-12.986, 21.222, 24.603], [-14.935, 19.274, 24.603], [-15.584, 21.872, 24.603], [-17.533, 19.923, 24.603]]}, "structure_relaxed_by_DFT": {"cell_angstrom": [[3.897, 3.897, 0.0], [-11.691, 7.794, 0.0], [0.0, 0.0, 30.103]], "elements": ["Sr", "Sr", "Sr", "Sr", "Sr", "O", "O", "O", "O", "O", "Ti", "Ti", "Ti", "Ti", "Ti", "O", "O", "O", "O", "O", "O", "O", "O", "O", "O", "Sr", "Sr", "Sr", "Sr", "Sr", "O", "O", "O", "O", "O", "Ti", "Ti", "Ti", "Ti", "Ti", "O", "O", "O", "O", "O", "O", "O", "O", "O", "O", "Sr", "Sr", "Sr", "Sr", "Sr", "O", "O", "O", "O", "O", "Ti", "Ti", "Ti", "Ti", "Ti", "O", "O", "O", "O", "O", "O", "O", "O", "O", "O", "Ru", "Ru", "Ru", "Ru", "Ru", "Ru", "Ru", "Ru", "Ru", "Ru", "Ru", "Ru", "Ru", "Ru", "Ru", "Ru", "Ru", "Ru", "Ru", "Ru", "Ru", "Ru", "Ru", "Ru", "Ru", "Ru", "Ru", "Ru", "Ru", "Ru", "Ru", "Ru", "Ru", "Ru", "Ru", "Ru", "Ru", "Ru", "Ru", "Ru", "Ru", "Ru", "Ru", "Ru", "Ru", "Ru", "Ru", "Ru"], "positions_angstrom": [[-7.799, 7.799, 15.112], [-3.906, 3.936, 15.108], [-3.896, 7.79, 15.113], [-11.65, 7.784, 15.111], [0.003, 3.897, 15.123], [-5.776, 5.821, 15.223], [-1.817, 2.064, 15.699], [-2.023, 5.822, 15.229], [-5.874, 9.805, 15.223], [1.937, 1.874, 15.225], [-5.843, 5.854, 13.357], [-1.94, 1.956, 13.203], [-1.96, 5.86, 13.376], [-5.838, 9.745, 13.355], [-9.727, 9.732, 13.374], [-7.788, 5.846, 13.307], [0.045, 5.847, 13.421], [-3.886, 5.84, 13.23], [-7.803, 9.752, 13.268], [-0.032, 1.96, 13.35], [-5.842, 7.799, 13.304], [-1.935, 3.862, 13.351], [-5.835, 3.886, 13.274], [-9.745, 7.802, 13.231], [1.952, 3.941, 13.418], [-7.784, 7.787, 11.301], [-3.943, 3.945, 11.3], [-3.904, 7.804, 11.301], [0.049, -0.046, 11.3], [0.001, 3.897, 11.291], [-5.853, 5.844, 11.321], [-1.965, 1.932, 11.37], [-1.887, 5.805, 11.333], [-5.844, 9.735, 11.32], [1.908, 2.008, 11.331], [-5.846, 5.846, 9.406], [-1.949, 1.949, 9.406], [-1.949, 5.846, 9.406], [-5.846, 9.743, 9.406], [1.948, 1.949, 9.406], [-7.794, 5.846, 9.406], [0.0, 5.846, 9.406], [-3.897, 5.846, 9.406], [-7.794, 9.743, 9.406], [0.0, 1.949, 9.406], [-5.846, 7.794, 9.406], [-1.949, 3.897, 9.406], [-5.846, 3.897, 9.406], [-9.743, 7.794, 9.406], [1.948, 3.897, 9.406], [-7.781, 7.809, 7.338], [-3.884, 3.912, 7.338], [-3.884, 7.809, 7.338], [0.014, 0.015, 7.338], [0.014, 3.912, 7.338], [-5.857, 5.836, 7.431], [-1.96, 1.939, 7.431], [-1.96, 5.836, 7.431], [-5.857, 9.734, 7.431], [1.937, 1.939, 7.431], [-5.798, 5.894, 5.595], [-1.901, 1.997, 5.595], [-1.901, 5.894, 5.595], [-5.798, 9.791, 5.595], [1.996, 1.997, 5.595], [-7.84, 5.808, 5.501], [-0.046, 5.808, 5.501], [-3.943, 5.808, 5.501], [-7.84, 9.705, 5.501], [-0.046, 1.911, 5.501], [-5.888, 7.754, 5.5], [-1.991, 3.857, 5.5], [-1.991, 7.754, 5.5], [-9.785, 7.754, 5.5], [1.906, 3.857, 5.5], [-6.96, 13.232, 18.197], [-5.003, 15.166, 18.228], [-7.557, 15.818, 18.248], [-9.702, 13.694, 17.608], [-10.17, 16.451, 18.188], [-8.202, 18.424, 18.233], [-12.804, 17.108, 18.18], [-10.817, 19.022, 18.24], [-13.44, 19.705, 18.229], [-15.389, 17.754, 18.231], [-16.07, 20.366, 18.244], [-14.077, 22.277, 18.181], [-6.504, 14.711, 20.292], [-8.463, 12.778, 20.249], [-7.125, 17.311, 20.293], [-9.116, 15.322, 20.261], [-9.736, 17.953, 20.273], [-11.676, 16.013, 20.241], [-12.338, 18.603, 20.264], [-14.291, 16.644, 20.263], [-12.988, 21.202, 20.262], [-14.95, 19.261, 20.272], [-15.582, 21.857, 20.268], [-17.55, 19.895, 20.251], [-6.944, 13.202, 22.382], [-4.995, 15.151, 22.382], [-7.593, 15.8, 22.382], [-9.542, 13.852, 22.382], [-10.191, 16.45, 22.382], [-8.243, 18.398, 22.382], [-12.789, 17.099, 22.382], [-10.841, 19.048, 22.382], [-13.439, 19.697, 22.382], [-15.387, 17.749, 22.382], [-16.037, 20.347, 22.382], [-14.088, 22.295, 22.382], [-6.511, 14.718, 24.51], [-8.459, 12.769, 24.51], [-7.16, 17.316, 24.51], [-9.109, 15.367, 24.51], [-9.758, 17.965, 24.51], [-11.707, 16.017, 24.51], [-12.356, 18.615, 24.51], [-14.305, 16.666, 24.51], [-13.006, 21.213, 24.51], [-14.954, 19.264, 24.51], [-15.604, 21.862, 24.51], [-17.552, 19.914, 24.51]]}, "notes_on_the_results": {"warnings": ["This interface has reacted: the film has pulled 1 O out of place, breaking each one's shortest bond to the ceramic. So these works are not those of an intact interface.", "The ceramic's top, from which the height is taken, is at its highest O, and 0.46 Å above the bare face's. Of the atoms in its outer 1 Å, 1 of 5 O has risen by 0.46 Å. The rest have kept their heights within 0.1 Å."]}, "run_times": ["search of a film's placings with PET-MAD (123 atoms): 147 s on 16 vCPUs (AMD EPYC).", "r²SCAN+rVV10 relaxation of a slab, 5 runs (48 to 123 atoms): 62 to 459 s each on 16 vCPUs (AMD EPYC).", "r²SCAN+rVV10 levels of a slab (123 atoms): 171 s on 16 vCPUs (Intel Xeon)."]}